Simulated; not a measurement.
{"formula": "ZrP2Se6", "space_group": "R3", "property": "large polarons", "method": {"name": "r²SCAN+rVV10, by Fröhlich's model and Feynman's solution of it, from the band masses, the Born charges and the vibrations at Γ, with the response to a field in r²SCAN", "program": "dft", "known_error": "In our tests on six simple semiconductors and halides, the electrons' coupling lay within 20% of the value that follows from measurements in five (listed by Devreese, arXiv:cond-mat/0004497) and was half of it in CuCl (whose measured phonon we took from memory), and holes, edges of d or f bands and compounds of Pb, Bi or Po weren't tested."}, "notes": ["Spin–orbit coupling is left out. Where an edge is made of the levels of Se, other than s levels, it can change that carrier's mass severalfold, and the other values change with the mass.", "Masses are in electron masses, at the polar phonons' energy from each band edge, and α is the Fröhlich coupling. The model leaves out short-range forces, which can trap a carrier whatever its α.", "Here k is in the reciprocal vectors of the cell that is given.", "The remaining notes are on the crystal's structure and ground state.", "The gap in r²SCAN+rVV10 is typically 20 to 30% too narrow, by our tests."], "values": {"electron_frohlich_coupling": 0.848, "electron_polaron_binding_meV": 26, "electron_polaron_mass_m_e": 1.6, "hole_frohlich_coupling": null, "hole_polaron_binding_meV": null, "hole_polaron_mass_m_e": null, "mean_longitudinal_polar_phonon_meV": 31}, "structure": {"cell": {"a": 6.484, "c": 20.136}, "sites": [["Zr", "3a", 0, 0, 0], ["P", "3a", 0, 0, 0.2771], ["P", "3a", 0, 0, 0.387], ["Se", "9b", 0.0028, 0.3598, 0.752], ["Se", "9b", 0.0066, 0.6397, 0.5794]], "relaxed_in": "r²SCAN+rVV10", "starting_structure": "a calculated one from the Alexandria database"}, "ground_state": {"method": "r²SCAN+rVV10", "program": "dft", "energy_above_hull_meV_per_atom": 0, "magnetic_order": "none"}, "notes_on_the_results": {"notes": ["ε∞ is 7.47 and ε₀ is 10.4, and 1/ε∞ − 1/ε₀, as a mean over directions, is 0.0357. The longitudinal polar modes that screen most lie between 15 and 57 meV. One mean stands for them only roughly.", "Electrons, at a point near k = (0.27, 0.24, 0.03): the conductivity mass is 1.3, and α uses ⟨√m⟩² = 1.2. Summed over the polar modes, α is 0.85, and with a mean phonon of 31 meV the length √(ħ/2mω) is 10.1 Å. The polaron is bound by 26.3 meV, and its mass is 1.6. With the band's anisotropy, the coupling adds to the polaron's mass, to first order, as α = 0.95 would in a round band. By direction and band, the masses run from about 0.65 to 2.2 or more, so one mass stands for them only roughly.", "Holes, at a point near k = (0.6, −0.29, 1): the conductivity mass is 1.5, and α uses ⟨√m⟩² = 1.6. Summed over the polar modes, α is 0.94, and with a mean phonon of 31 meV the length √(ħ/2mω) is 8.9 Å. The polaron is bound by 29.0 meV, and its mass is 1.8. With the band's anisotropy, the coupling adds to the polaron's mass, to first order, as α = 1.24 would in a round band. By direction and band, the masses run from about 0.68 to 17 or more, so one mass stands for them only roughly. The band is no ellipsoid, and by a rough estimate its warping could change the polaron's mass by a tenth to a fifth. None of these numbers for the holes counts as a value, since in some directions their band turns back short of the energy at which its mass is fitted, so that the fitted masses jump from one direction to the next.", "Each band within 0.12 eV of an edge is calculated out to 0.4 Å⁻¹ from it, and interpolated smoothly between the calculated directions. The conductivity mass is from the carriers' mean squared speed in those bands, by Boltzmann's weights. Their kT is set to two fifths of the phonons' energy, so that a parabolic band's current would be carried at that energy.", "For the coupling and the range of masses, a band is taken as a parabola in each direction, which understates α and the polaron's mass where it flattens further out. Where it doesn't reach the phonons' energy, the parabola is fitted where it comes nearest to that, and is rough. In the coupling, a split-off band counts by its Boltzmann factor at 300 K, or is left out if it's over 0.04 eV away and flat in some direction. A polaron's mass is the conductivity mass times the factor that Feynman's whole solution gives for the ellipsoid that best fits its band."]}, "run_times": {"this_property": ["r²SCAN+rVV10 finite-difference Γ-point phonons with their ground state (9 atoms, 81 k-points): 5.0 min on 4 vCPUs (Intel Xeon 6975P-C).", "r²SCAN DFPT permittivity and Born charges with their ground state (9 atoms, 81 k-points, further k-points of its own for the field's response): 52 s on 4 vCPUs (Intel Xeon Platinum 8259CL).", "r²SCAN+rVV10 single point with band energies, 2 runs (9 atoms, 50 k-points, bands at 393 k-points): 30 s each on 16 vCPUs (AMD EPYC).", "r²SCAN+rVV10 single point with band energies, 2 runs (9 atoms, 50 k-points, bands at 1 k-point): 6 to 8 s each on 4 vCPUs (AMD EPYC).", "Together these used 41 vCPU-minutes."]}}